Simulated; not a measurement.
{"formula": "C", "space_group": "P6_3/mmc", "property": "relaxed structure and ground state", "method": {"name": "rVV10", "program": "VASP 6.6.1", "in_general": "The crystal is relaxed with density functional theory in VASP, a plane-wave PAW code, using rVV10, a nonlocal van der Waals functional, with spin. DFT starts from a learned potential's guess (PET-MAD or PET-OMat) where that lies near the starting structure, and from the starting structure too where the guess goes far. A few collinear magnetic orders are tried wherever a moment survives, and the relaxation keeps the starting symmetry unless such an order lowers it. All this is at 0 K, for perfectly ordered crystals, without zero-point energy, spin–orbit coupling or a Hubbard U. VASP gives the energies, forces and stresses, and our own optimiser moves the atoms and the cell, with the stress corrected for the finite cutoff."}, "values": {"volume_Å3_per_atom": 8.86, "density_g_per_cm3": 2.25, "formation_energy_eV_per_atom": 0.0, "band_gap_eV": 0.0, "magnetic_order": "none"}, "structure": {"cell": {"a": 2.469, "c": 6.711}, "sites": [["C", "2b", 0, 0, 0.25], ["C", "2c", "1/3", "2/3", 0.25]], "relaxed_in": "rVV10", "starting_structure": "a measured one from the Crystallography Open Database", "before_relaxation": {"space_group": "P6_3/mmc", "cell": {"a": 2.464, "c": 6.711}, "sites": [["C", "2b", 0, 0, 0.25], ["C", "2c", "1/3", "2/3", 0.25]]}}, "measured": ["Measured at an unlisted temperature: a = 2.464 Å and c = 6.711 Å (Trucano and Chen, Nature, 1975; COD 9011577). The relaxed volume is 0.4% larger."], "notes_on_the_results": {"notes": ["Relaxed C: space group P6_3/mmc, 4 atoms in the primitive cell, 8.86 Å³ per atom, 2.25 g/cm³", "Neighbours: C1 has 3 C at 1.43 Å. C2 has 3 C at 1.43 Å.", "The strongest bonds, judged by their lengths, form layers, and the shortest contact between those is C–C at 3.36 Å.", "DFT ends in this structure both from the starting structure and from a learned potential's guess.", "Formation energy: 0.000 eV per atom, from graphite (space group P6_3/mmc).", "Magnetism: no moments survive from a start with parallel spins.", "Band gap (rVV10): none, as the valence and conduction bands overlap, by at least 0.03 eV. The density of states at the Fermi level, averaged over about 0.1 eV, is under 0.02 per eV per atom."]}, "run_times": {"this_calculation": ["VASP, rVV10 single point, 2 runs (4 atoms, 192 k-points, spin-polarised, light settings): 9 s each on 16 vCPUs (AMD EPYC).", "The learned potential PET-OMat, finite-difference Hessian to precondition DFT's relaxation, 5 runs (4 atoms): 8 to 10 s each on 4 vCPUs, summing to 47 s.", "VASP, rVV10 relaxation, 5 runs (4 atoms): from 12 s (147 k-points, 3 steps) to 45 s (3,528 k-points, 3 steps) on 16 vCPUs, summing to 2.2 min.", "VASP, rVV10 single point with band energies (4 atoms, 1,536 k-points, bands at 1,026 k-points): 43 s on 16 vCPUs (AMD EPYC).", "Together these used 54 vCPU-minutes."]}}